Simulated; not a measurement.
{"series": "The residual resistivity of carbides with Ru on sites of the other element, about 12 for each 100 of all the crystal's sites", "what_changes": "the host", "about": "These values are gathered from the members' own records, and the series may have further members that aren't given here. A pair of members is compared in the methods that have both. The methods disagree on it if two put it in opposite orders, each by more than any stated margin, and it's otherwise too close to tell if one is within that margin. Signs are counted likewise. A percentage is null where the mean size is within the margin. Agreement between methods doesn't show that they're right.", "quantities": [{"quantity": "the residual resistivity, in µΩ·cm", "methods_and_checks": ["The Kubo–Greenwood formula on plane-wave DFT in VASP, with our own extrapolation from an added scattering rate η to none, in three random supercells of about 200 sites, with their atoms at rest after relaxations by a learned potential and then PBEsol. The cells' scatter leaves a value unsure by several per cent or more, in all the methods alike, so close members' order is unsure. We didn't calculate whether a crystal would hold so much disorder. We compared about 680 of our results with about 3 defects for each 100 sites, in PBEsol, with the dilute limit by another method and program, which they needn't match exactly. In hosts with ample carriers, about 530 defects with no spin gave a median of 0.99 times that limit, with four fifths between 0.78 and 1.22 times, and all between 0.3 and 2.5. Another 70 weak scatterers, whose limit is under 5 µΩ·cm, gave 0.8 to 2.3 times, and 34 that were run with spin 0.2 to 1.9. In semimetals and other hosts with few carriers, 46 gave 0.1 to 3.3 times. That leaves out the cases that we call unresolved and ten whose guests lay in another place, and no larger amount was compared. The functionals share these errors, so their spread is no bound on them. This method narrowly passed its lab check on crystals. r²SCAN (or PBEsol, for three with moments) was off by a factor of 1.32 on average, where our limit for passing is 1.35, against the measured residual resistivities of 21 crystals with 2 to 26% of vacancies or solutes. It gave 0.6 to 1.3 times the measured value, but 3.5 times for one nitride whose perfect crystal is unstable. It put in the right order all ten pairs that differ only in amount, and whose measured values differ by over 20%. None had interstitials or exchanged atoms, and none was of NiAl, TiN, Ru, Mo, Rh or Ir."], "members": [{"member": "TaC (rock salt), with 12.0 for each 100 of all its sites, which is 24% of its Ta sites", "r²SCAN": 212.0, "PBEsol": 202.0, "LDA": 201.0}, {"member": "WC (WC type), with 11.8 for each 100 of all its sites, which is 24% of its W sites", "r²SCAN": 177.0, "PBEsol": 167.0, "LDA": 166.0}], "agreement": {"margin": 2.0, "all methods": {"on_each_member's_sign": {"agree": 2, "disagree": 0}, "on_each_pair's_order": {"agree": 1, "disagree": 0}}, "PBEsol against r²SCAN": {"on_each_member's_sign": {"agree": 2, "disagree": 0}, "on_each_pair's_order": {"agree": 1, "disagree": 0}, "mean_difference": -10.0, "mean_absolute_difference_as_percent_of_the_mean_size": 5.1, "mean_absolute_difference_in_changes_between_members_as_percent_of_their_mean_size": 0.0}, "LDA against r²SCAN": {"on_each_member's_sign": {"agree": 2, "disagree": 0}, "on_each_pair's_order": {"agree": 1, "disagree": 0}, "mean_difference": -11.0, "mean_absolute_difference_as_percent_of_the_mean_size": 5.7, "mean_absolute_difference_in_changes_between_members_as_percent_of_their_mean_size": 0.0}}}]}